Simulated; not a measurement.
{"formula": "Hg2SiSe4", "space_group": "I-4", "property": "electric field gradients and quadrupole couplings", "method": {"name": "r²SCAN+rVV10", "program": "dft", "known_error": "These runs use's own PAW data, which differ from the ground state's."}, "notes": ["The gradients are for atoms at rest. Vzz is the tensor's principal value of largest size. A coupling is the size of eQVzz/h, for the isotope's tabulated quadrupole moment Q (Stone, IAEA, INDC(NDS)-0833, 2021). A site's number counts its element's sites in the structure's order.", "Spin–orbit coupling is left out, which can move the gradients at and beside Hg. In our tests it moved some heavy elements' by next to nothing, and Bi's in Bi₂Se₃ by over half.", "The remaining notes are on the crystal's structure and ground state.", "Without spin–orbit coupling, a narrow gap in r²SCAN+rVV10 of a compound of Sb, Te, Hg or Tl can be too wide as well as too narrow."], "structure": {"cell": {"a": 5.682, "c": 11.196}, "sites": [["Hg", "2a", 0, 0, 0], ["Hg", "2c", 0, 0.5, 0.25], ["Si", "2b", 0, 0, 0.5], ["Se", "8g", 0.1845, 0.2535, 0.6283]], "relaxed_in": "r²SCAN+rVV10", "starting_structure": "a calculated one from the Open Quantum Materials Database"}, "values": {"sites": {"Hg1": {"Vzz_1e21_V_per_m2": 12.2, "asymmetry": 0.0, "Vzz_axis": "along c", "isotope": "201Hg", "quadrupole_coupling_size_MHz": 114, "highest_NQR_line_MHz": 56.9}, "Hg2": {"Vzz_1e21_V_per_m2": 3.22, "asymmetry": 0.0, "Vzz_axis": "along c", "isotope": "201Hg", "quadrupole_coupling_size_MHz": 30.1, "highest_NQR_line_MHz": 15.1}, "Si": {"Vzz_1e21_V_per_m2": -0.35, "asymmetry": 0.0}, "Se": {"Vzz_1e21_V_per_m2": 17.9, "asymmetry": 0.73}}}, "ground_state": {"method": "r²SCAN+rVV10", "program": "dft", "energy_above_hull_meV_per_atom": 0, "magnetic_order": "none"}, "notes_on_the_results": {"notes": ["We haven't compared a gradient at Hg1 and Hg2 with measurement, so the known error doesn't cover it."]}, "run_times": {"this_property": ["r²SCAN+rVV10 single point with electric field gradients (7 atoms, 200 k-points): 23 s on 4 vCPUs (Intel Xeon)."]}}